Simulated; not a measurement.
{"formula": "Ca14Zn4Al12O35", "space_group": "F23", "property": "refractive index and optical absorption", "method": {"name": "r²SCAN by independent particles, moved to HSE06's gap, without excitons, local fields, phonons or spin–orbit coupling", "program": "dft", "known_error": "In our tests on 54 crystals with direct gaps over 1.2 eV, it missed the refractive index measured below the gap by 3% on average, while Abbe numbers were about a quarter too high, and absorption near the edge was often only half the measured."}, "notes": ["The onsets share the error of HSE06's gap. In our tests on 31 oxides and halides of Zn, Cd, Ga, In, Ge, Sn or Sb, HSE06's gap was nearly always narrower than the measured one, by 0.55 eV on average.", "The remaining notes are on the crystal's structure and ground state.", "The gap of an oxide of Zn, Cd, In or tetravalent Sn in r²SCAN is often half the real one."], "caution": "Some of these results are doubtful; see the notes after them.", "values": {"refractive_index_at_long_wavelengths": 3.24, "electronic_permittivity": 10.5, "refractive_index_at_589_nm": 1.52, "abbe_number": null, "onset_of_direct_absorption_at_1_per_μm_eV": 0.6, "onset_above_band_gap_eV": 0.2, "onset_of_direct_absorption_at_10_per_μm_eV": 0.6, "direct_absorption_at_589_nm_per_μm": 7.0, "efficiency_of_an_ideal_solar_cell_0.5_μm_thick_by_direct_absorption_percent": 7.9}, "structure": {"cell": {"a": 14.854}, "sites": [["Ca", "16e", 0.1139, 0.1139, 0.1139], ["Ca", "16e", 0.887, 0.887, 0.887], ["Ca", "24f", 0.2824, 0, 0], ["Zn", "16e", 0.3278, 0.3278, 0.3278], ["Al", "4a", 0, 0, 0], ["Al", "4b", 0.5, 0.5, 0.5], ["Al", "16e", 0.6382, 0.6382, 0.6382], ["Al", "24g", 0.5064, 0.25, 0.25], ["O", "4c", 0.25, 0.25, 0.25], ["O", "16e", 0.5684, 0.5684, 0.5684], ["O", "24f", 0.1298, 0, 0], ["O", "48h", 0.0562, 0.1492, 0.2527], ["O", "48h", 0.0768, 0.2395, 0.6516]], "relaxed_in": "r²SCAN", "starting_structure": "a calculated one from the Materials Project"}, "ground_state": {"method": "r²SCAN", "program": "dft", "energy_above_hull_meV_per_atom": 64, "magnetic_order": "none"}, "notes_on_the_results": {"notes": ["Every transition is moved up by 0.13 eV, which makes the least direct gap 0.60 eV, as in HSE06. The band gap in HSE06 is 0.40 eV, and without phonons nothing is absorbed between the two.", "The transition across r²SCAN's least direct gap, at L, is allowed: its Kane energy 2|p|²/m is 1.08 eV, as a mean over polarisations.", "Up to 8 eV, the mean ε₂, smoothed by 0.1 eV, has peaks of 0.82 at 2.1 eV and 0.44 at 5.6 eV.", "Light of 589 nm lies above the direct gap, so the index there is the real part of a complex one, which we haven't tested and which can change fast with the wavelength. The index rises by 0.0497 from 656 to 486 nm, for an Abbe number of 10.4, which doesn't count, since the crystal absorbs at or near those wavelengths.", "Sunlight (AM1.5G) offers 67.0 mA/cm² above the band gap of 0.40 eV, of which a film 500 nm thick on a mirror, with no reflection at its front, absorbs 57.6 by direct transitions. With only the radiative loss of a perfect absorber with that gap, a film's efficiency would be 7.9%.", "Where absorption is strong near so narrow a direct gap, a small error in that gap changes the index greatly, even at long wavelengths. So the index, the permittivity and any birefringence may be far off."]}, "run_times": {"this_property": ["HSE06 single point with band energies, 4 runs (65 atoms, 16 k-points): from 50 s (bands at 4 k-points) to 2.6 min (bands at 19 k-points) on 32 vCPUs, summing to 7.2 min.", "r²SCAN single point with independent-particle optics (65 atoms, 4×4×4 k-mesh, 468 bands, k·p interpolation between the k-points): 1.8 min on 16 vCPUs (Intel Xeon).", "r²SCAN single point with independent-particle optics (65 atoms, 4×4×4 k-mesh, 1 k-point for the optics, 143 empty bands): 74 s on 16 vCPUs (Intel Xeon).", "Together these used 4.6 vCPU-hours."]}}